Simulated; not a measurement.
{"formula": "Y2Co5B2", "space_group": "Cmcm", "property": "Bader charges", "method": {"name": "r²SCAN, with Bader's analysis of the density", "program": "our DFT code", "known_error": "In our tests on over 100 crystals, our DFT code's and VASP's mean charges of an element differed by 0.01 e in the median, and by about 0.3 e at most, in perchlorates, where our DFT code's match a calculation with all the electrons."}, "notes": ["Sites are numbered by element in the order of the structure's list, and are given only where an element's atoms differ by 0.05 e or more.", "A Bader charge is not an oxidation state: in a salt it's usually smaller, and in an alloy it also counts how the atoms share the space.", "Our own script averages the atoms' charges, and gives any maximum of the density on a bond between two like atoms of a non-metal or metalloid to those atoms.", "Electrons between the atoms, as in an electride, count as an atom's unless the density has a maximum there.", "The remaining notes are on the crystal's structure and ground state.", "r²SCAN puts the magnetic metals Cr, Fe and Co too low in energy beside many of their compounds, so one that has been made can seem unstable, most of all where that element is among its competing phases.", "r²SCAN can give a metal moments that are too large, or that the real one lacks, and can choose the wrong order."], "caution": "The crystal's structure or ground state is in some doubt; see the notes after the results.", "structure": {"cell": {"a": 5.028, "b": 8.897, "c": 19.811}, "sites": [["Y", "8f", 0, 0.3173, 0.1759], ["Y", "8f", 0, 0.3329, 0.0226], ["Co", "4a", 0, 0, 0], ["Co", "4c", 0, 0.8181, 0.25], ["Co", "8f", 0, 0.177, 0.6077], ["Co", "8g", 0.2495, 0.5694, 0.25], ["Co", "16h", 0.2469, 0.0691, 0.1042], ["B", "8f", 0, 0.0147, 0.6775], ["B", "8f", 0, 0.3468, 0.6753]], "relaxed_in": "r²SCAN", "starting_structure": "a guess, made by putting other elements into another crystal's structure, and relaxing or resizing it with learned potentials"}, "values": {"mean_charges_e": {"Y": 1.53, "Co": -0.42, "B": -0.49}, "charges_of_unlike_sites_e": {"Y1": 1.61, "Y2": 1.45, "Co1": -0.65, "Co2": -0.22, "Co3": -0.51, "Co4": -0.22, "Co5": -0.45, "B1": -0.47, "B2": -0.52}, "mean_basin_volumes_Å3": {"Y": 13.8, "Co": 13.2, "B": 8.5}}, "ground_state": {"method": "r²SCAN", "program": "our DFT code", "energy_above_hull_meV_per_atom": 71, "magnetic_order": "ferrimagnetic", "kind_of_order_is_decided_in_this_method": false}, "notes_on_the_results": {"notes": ["The remaining notes are on the crystal's structure and ground state.", "The crystal's relaxation began in space group P6_3/mmc with 36 atoms in the primitive cell, and didn't keep that symmetry.", "The magnetic order is undecided, since the lowest states are too close to rank with confidence.", "Against the structure on which the magnetic orders were first compared, the lowest one's relaxation strains the crystal by up to 1.3% and shifts atoms by up to 0.14 Å."]}, "run_times": {"this_property": ["Our DFT code, r²SCAN single point with Bader charges (36 atoms, 300 k-points, spin-polarised): 6.5 min on 16 vCPUs (Intel Xeon)."]}}